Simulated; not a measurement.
{"formula": "Cs2LiPO4", "space_group": "Cmc2_1", "property": "phonon spectrum", "method": {"name": "harmonic phonons by finite displacements in r²SCAN", "program": "The DFT code for the forces and phonopy 4.13 for the interpolation, with our own scripts for the force constants and sums", "known_error": "In our tests of r²SCAN on insulators without moments, the highest optical frequency at Γ, without any longitudinal shift, was typically 1.3% from the measured one (91 crystals) and the entropy at 298 K 1.2% (62), with nine in ten within about 6 and 4%, but one soft polar mode was 30% too low."}, "notes": ["The force constants are from frozen waves at 6 distinct wavevectors, on a superlattice that is at least 11 Å across.", "The LO–TO splitting is from Born charges and ε∞ found by perturbation theory with r²SCAN.", "The optical frequencies at Γ are without the shift of the longitudinal modes.", "The sums over the modes are given whether or not the crystal survives to each temperature, and leave out anharmonicity and thermal expansion.", "An instability between the calculated wavevectors could be missed, as could a weak one to a uniform strain.", "The Debye temperature is that of a Debye spectrum with the same mean frequency, and can lie far from the usual one, which rests on the sound waves.", "The dispersion's lines are in the reciprocal axes of the conventional cell, and run from Γ up to the wave that doubles the primitive cell. A point with * is interpolated, which is least sure for the lowest branches, and can make a real mode imaginary. At ζ = 0 the longitudinal modes have their shift for that direction.", "Wavevectors q are in the reciprocal axes of the conventional cell. After ≡ comes the shortest equivalent one.", "The remaining notes are on the crystal's structure and ground state.", "The gap in r²SCAN is typically 20 to 30% too narrow, by our tests."], "structure": {"cell": {"a": 5.831, "b": 12.094, "c": 8.043}, "sites": [["Cs", "4a", 0, 0.0746, 0], ["Cs", "4a", 0, 0.3962, 0.1411], ["Li", "4a", 0, 0.209, 0.4114], ["P", "4a", 0, 0.2957, 0.697], ["O", "4a", 0, 0.1705, 0.6522], ["O", "4a", 0, 0.358, 0.5282], ["O", "8b", 0.2177, 0.3253, 0.7976]], "relaxed_in": "r²SCAN", "starting_structure": "a calculated one from the Open Quantum Materials Database"}, "values": {"has_imaginary_modes": false, "highest_frequency_cm-1": 1065, "optical_frequencies_at_gamma_cm-1": [46, 55, 57, 61, 76, 78, 78, 79, 82, 94, 103, 111, 111, 116, 143, 157, 158, 181, 184, 190, 208, 360, 365, 378, 390, 403, 415, 422, 427, 468, 499, 542, 550, 557, 576, 579, 595, 918, 919, 978, 988, 1006, 1009, 1014, 1050], "highest_longitudinal_frequency_at_gamma_cm-1": 1065, "frequencies_at_zone_boundary_cm-1": {"q = (1, 0, 0) ≡ (0, 1, 0)": [17, 46, 48, 53, 53, 64, 64, 66, 72, 79, 81, 84, 105, 111, 114, 120, 120, 140, 155, 159, 179, 189, 190, 199, 364, 368, 379, 390, 403, 416, 420, 427, 471, 495, 546, 556, 557, 576, 582, 596, 918, 920, 982, 1009, 1010, 1013, 1026, 1057], "q = (0, 0, 1/2)": [29, 29, 38, 38, 55, 55, 68, 68, 74, 74, 80, 80, 93, 93, 114, 114, 145, 145, 165, 165, 178, 178, 202, 202, 361, 361, 384, 384, 414, 414, 420, 420, 502, 502, 554, 554, 567, 567, 586, 586, 919, 919, 983, 983, 1011, 1011, 1054, 1054], "q = (1, 0, 1/2) ≡ (0, 1, 1/2)": [46, 46, 58, 58, 60, 60, 66, 66, 67, 67, 83, 83, 90, 90, 117, 117, 144, 144, 159, 159, 178, 178, 200, 200, 364, 364, 384, 384, 414, 414, 419, 419, 488, 488, 551, 551, 567, 567, 588, 588, 919, 919, 1000, 1000, 1011, 1011, 1040, 1040], "q = (1/2, 1/2, 0)": [49, 49, 54, 55, 56, 61, 61, 65, 73, 82, 91, 94, 99, 100, 126, 128, 162, 162, 166, 167, 190, 196, 199, 203, 357, 361, 385, 386, 401, 407, 440, 441, 476, 480, 545, 546, 562, 566, 596, 600, 920, 921, 980, 982, 1006, 1009, 1048, 1061], "q = (1/2, 1/2, 1/2)": [50, 50, 56, 56, 60, 60, 64, 64, 76, 76, 94, 94, 108, 108, 122, 122, 148, 148, 170, 170, 199, 199, 204, 204, 358, 358, 391, 391, 406, 406, 432, 432, 472, 472, 545, 545, 575, 575, 592, 592, 921, 921, 980, 980, 1009, 1009, 1055, 1055]}, "dispersion_cm-1": {"(ζ, 0, 0)": {"ζ = 0": [0, 0, 0, 46, 55, 57, 61, 76, 78, 78, 79, 82, 94, 103, 111, 111, 140, 143, 157, 172, 181, 184, 190, 208, 360, 365, 378, 391, 403, 415, 422, 468, 471, 499, 542, 550, 566, 576, 579, 595, 918, 919, 978, 988, 1006, 1014, 1050, 1065], "ζ = 1/2*": [47, 48, 54, 54, 57, 59, 63, 67, 73, 83, 91, 93, 99, 100, 127, 128, 161, 163, 166, 167, 192, 195, 198, 204, 357, 360, 385, 386, 400, 407, 440, 441, 477, 479, 545, 546, 562, 566, 593, 603, 920, 921, 977, 985, 1006, 1009, 1046, 1062], "ζ = 1": [17, 46, 48, 53, 53, 64, 64, 66, 72, 79, 81, 84, 105, 111, 114, 120, 120, 140, 155, 159, 179, 189, 190, 199, 364, 368, 379, 390, 403, 416, 420, 427, 471, 495, 546, 556, 557, 576, 582, 596, 918, 920, 982, 1009, 1010, 1013, 1026, 1057]}, "(0, ζ, 0)": {"ζ = 0": [0, 0, 0, 46, 55, 57, 61, 78, 78, 79, 79, 82, 103, 111, 111, 116, 141, 143, 157, 158, 181, 184, 190, 211, 365, 371, 378, 390, 403, 415, 423, 427, 468, 501, 542, 557, 562, 576, 580, 595, 918, 921, 978, 1006, 1009, 1014, 1031, 1061], "ζ = 1/2*": [13, 26, 40, 51, 59, 59, 62, 69, 74, 75, 82, 83, 105, 111, 112, 118, 133, 141, 156, 159, 180, 186, 190, 205, 364, 370, 378, 390, 403, 416, 421, 427, 469, 498, 544, 557, 560, 576, 581, 596, 918, 920, 980, 1008, 1009, 1014, 1029, 1059], "ζ = 1": [17, 46, 48, 53, 53, 64, 64, 66, 72, 79, 81, 84, 105, 111, 114, 120, 120, 140, 155, 159, 179, 189, 190, 199, 364, 368, 379, 390, 403, 416, 420, 427, 471, 495, 546, 556, 557, 576, 582, 596, 918, 920, 982, 1009, 1010, 1013, 1026, 1057]}, "(0, 0, ζ)": {"ζ = 0": [0, 0, 0, 46, 55, 57, 61, 76, 78, 78, 79, 82, 94, 111, 111, 116, 143, 145, 157, 158, 181, 185, 190, 208, 360, 365, 378, 390, 403, 420, 422, 427, 499, 505, 550, 557, 557, 576, 579, 595, 918, 919, 979, 988, 1009, 1014, 1050, 1057], "ζ = 1/4*": [13, 20, 35, 45, 51, 56, 59, 74, 76, 78, 79, 81, 93, 102, 112, 116, 142, 153, 154, 166, 176, 187, 190, 208, 360, 364, 380, 388, 406, 420, 421, 423, 500, 504, 551, 556, 560, 573, 581, 593, 918, 919, 980, 986, 1009, 1013, 1051, 1056], "ζ = 1/2": [29, 29, 38, 38, 55, 55, 68, 68, 74, 74, 80, 80, 93, 93, 114, 114, 145, 145, 165, 165, 178, 178, 202, 202, 361, 361, 384, 384, 414, 414, 420, 420, 502, 502, 554, 554, 567, 567, 586, 586, 919, 919, 983, 983, 1011, 1011, 1054, 1054]}}, "density_of_states": {"bin_width_cm-1": 100, "percent_of_modes": [26, 21, 2, 8, 12, 12, 0, 0, 0, 8, 9]}, "mean_frequency_cm-1": 377, "mean_frequency_by_element_cm-1": {"Cs": 69, "Li": 416, "P": 623, "O": 459}, "debye_temperature_of_the_mean_frequency_K": 723, "widest_gap_cm-1": 315, "branch_groups": [{"branches": 24, "range_cm-1": [0, 211], "kinetic_energy_percent": {"Cs": 50, "O": 41}}, {"branches": 2, "range_cm-1": [357, 371], "kinetic_energy_percent": {"Li": 83, "O": 14}}, {"branches": 8, "range_cm-1": [378, 505], "kinetic_energy_percent": {"O": 54, "Li": 44}}, {"branches": 6, "range_cm-1": [542, 603], "kinetic_energy_percent": {"O": 72, "P": 20}}, {"branches": 2, "range_cm-1": [918, 921], "kinetic_energy_percent": {"O": 98}}, {"branches": 6, "range_cm-1": [977, 1065], "kinetic_energy_percent": {"O": 56, "P": 44}}], "zero_point_energy_meV_per_atom": 70.1, "vibrational_free_energy_meV_per_atom": {"50 K": 69, "100 K": 66, "200 K": 50, "298 K": 27, "600 K": -78, "1000 K": -271}, "vibrational_entropy_J_per_K_mol_atoms": {"50 K": 4.2, "100 K": 10.0, "200 K": 19.0, "298 K": 25.8, "600 K": 40.2, "1000 K": 52.1}, "isochoric_heat_capacity_J_per_K_mol_atoms": {"50 K": 6.4, "100 K": 10.6, "200 K": 15.4, "298 K": 18.4, "600 K": 22.5, "1000 K": 24.0}, "isochoric_specific_heat_at_298_K_J_per_g_K": 0.401, "mean_on_site_force_constant_N_per_m": {"Cs": 44, "Li": 75, "P": 978, "O": 296}, "rms_displacement_along_one_axis_at_298_K_Å": {"Cs": 0.131, "Li": 0.124, "P": 0.102, "O": 0.128}, "rms_displacement_along_one_axis_at_0_K_Å": {"Cs": 0.046, "Li": 0.082, "P": 0.046, "O": 0.066}, "rms_displacement_by_axis_at_298_K_Å": {"Cs": {"a": 0.114, "b": 0.14, "c": 0.138}, "Li": {"a": 0.115, "b": 0.136, "c": 0.119}, "P": {"a": 0.086, "b": 0.117, "c": 0.1}, "O": {"a": 0.114, "b": 0.144, "c": 0.124}}}, "ground_state": {"method": "r²SCAN", "program": "dft", "energy_above_hull_meV_per_atom": 0, "magnetic_order": "none"}, "notes_on_the_results": {"notes": ["The zone's boundary is listed only where a wave doubles the cell. The softest mode there has 75% of its kinetic energy on Cs and 16% on O, and moves the atoms mostly along c."]}, "run_times": {"this_property": ["r²SCAN single point, 31 runs (16 atoms, 48 k-points): 15 to 22 s each on 4 vCPUs (AMD EPYC), summing to 9.8 min.", "r²SCAN single point, 94 runs (32 atoms, 24 k-points): 9 to 17 s each on 16 vCPUs (AMD EPYC), summing to 20 min.", "r²SCAN DFPT permittivity and Born charges with their ground state (16 atoms, 45 k-points, further k-points of its own for the field's response): 15 s on 16 vCPUs (AMD EPYC).", "phonopy, phonon spectrum and thermal properties from given force constants (16 atoms): 4 s on 4 vCPUs (AMD EPYC).", "phonopy, phonon density of states from given force constants (16 atoms): 3 s on 4 vCPUs (AMD EPYC).", "phonopy, phonon dispersion from given force constants (16 atoms): 2 s on 4 vCPUs (AMD EPYC).", "Together these used 6.0 vCPU-hours."]}}